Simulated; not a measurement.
{"formula": "GdNi2P2", "space_group": "I4/mmm", "property": "magnetic ground state among collinear orders", "method": {"name": "r²SCAN", "program": "dft", "known_error": "On compounds whose moments are Gd's in our tests, it told rightly whether a magnet has a net moment or is an antiferromagnet in 74 of 88, and gave a net moment to 14 of the 68 antiferromagnets. Its competing phases and elements may have used one too. Put on one zero, their energies agreed within 0.13 meV per atom in nine of ten, but about one magnetic run in fifty ended in another state."}, "notes": ["The moments are spins alone, and a site's is that within a sphere whose radius is about 0.4 of its atom's shortest bond.", "r²SCAN can choose the wrong magnetic order in a metal."], "caution": "Some of these results are doubtful; see the notes after them.", "structure": {"cell": {"a": 3.885, "c": 9.359}, "sites": [["Gd", "2a", 0, 0, 0], ["Ni", "4d", 0, 0.5, 0.25], ["P", "4e", 0, 0, 0.3748]], "relaxed_in": "r²SCAN", "starting_structure": "a calculated one from the Materials Project"}, "values": {"magnetic_order": "antiferromagnetic", "kind_of_order_is_decided_in_this_method": true, "net_moment_μB_per_formula_unit": 0.0, "site_moments_μB": {"Gd": [7.03, -7.03]}, "list_of_orders": [{"order": "the ground state's order (spins opposed in half of the Gd–Gd pairs at 3.88 Å and half at 5.43 Å)", "energy_meV_per_magnetic_atom": -2.5}, {"order": "parallel spins", "energy_meV_per_magnetic_atom": 0}, {"order": "spins opposed in none of the Gd–Gd pairs at 3.88 Å and all at 5.43 Å", "energy_meV_per_magnetic_atom": 3.5}, {"order": "spins opposed in all of the Gd–Gd pairs at 3.88 Å and half at 5.43 Å", "energy_meV_per_magnetic_atom": 3.8}]}, "ground_state": {"method": "r²SCAN", "program": "dft", "energy_above_hull_meV_per_atom": 0}, "notes_on_the_results": {"notes": ["By their coarse meshes of k-points, the list's energies can be several meV off.", "Spins are opposed in half of the Gd–Gd pairs at 3.88 Å and in half at 5.43 Å. The spins form alternating (101) layers, 3.6 Å apart.", "This is the lowest state found from four collinear starts. The list's distances and energies, per Gd, are from rougher runs with fewer k-points, on the structure relaxed from parallel spins. With the full k-points, and relaxed only where that promised a gain, this state lies 5.2 meV per Gd below parallel spins. Relaxing this order promised next to no gain, so its structure is the one to which the parallel start relaxed."]}}